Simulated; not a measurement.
{"formula": "Cs2RbMoBr6", "space_group": "Fm-3m", "property": "magnetic ground state among collinear orders", "method": {"name": "r²SCAN+U+rVV10 (U = 2.7 eV on Mo)", "program": "dft", "known_error": "On oxides and halides with a U in our tests, it told rightly whether a magnet has a net moment or is an antiferromagnet in 158 of 184, missed measured ordered moments by 0.3 μB on average, and gave an order to 10 of 11 that really have none. Its competing phases and elements may have used any of our builds. Put on one zero, their energies agreed within 0.13 meV per atom in nine of ten, but about one magnetic run in fifty ended in another state."}, "notes": ["The moments are spins alone, and a site's is that within a sphere whose radius is about 0.4 of its atom's shortest bond. That holds only a third to three quarters of a 4d or 5d ion's spin."], "caution": "Some of these results are doubtful; see the notes after them.", "structure": {"cell": {"a": 11.518}, "sites": [["Cs", "8c", 0.25, 0.25, 0.25], ["Rb", "4a", 0, 0, 0], ["Mo", "4b", 0.5, 0.5, 0.5], ["Br", "24e", 0.2736, 0, 0]], "relaxed_in": "r²SCAN+U+rVV10 (U = 2.7 eV on Mo)", "starting_structure": "a calculated one from the Alexandria database"}, "values": {"magnetic_order": "antiferromagnetic", "kind_of_order_is_decided_in_this_method": true, "net_moment_μB_per_formula_unit": 0.0, "site_moments_μB": {"Mo": [2.29, -2.29]}, "list_of_orders": [{"order": "the ground state's order (spins opposed in 2/3 of the Mo–Mo pairs at 8.14 Å)", "energy_meV_per_magnetic_atom": -1.5}, {"order": "spins opposed in half of the Mo–Mo pairs at 8.14 Å", "energy_meV_per_magnetic_atom": -1.4}, {"order": "parallel spins", "energy_meV_per_magnetic_atom": 0}, {"order": "no moments", "energy_meV_per_magnetic_atom": 3492}]}, "ground_state": {"method": "r²SCAN+U+rVV10", "program": "dft", "energy_above_hull_meV_per_atom": 35}, "notes_on_the_results": {"notes": ["By their coarse meshes of k-points, the list's energies can be several meV off.", "Spins are opposed in 2/3 of the Mo–Mo pairs at 8.14 Å and in none at 11.52 Å. The spins form alternating (100) layers, 5.8 Å apart. With its spins parallel, the net moment is 3.00 μB per formula unit, which counts the spin outside the spheres too. The spins lie 8.1 Å or more apart and hardly couple, so they would be paramagnetic at all but the lowest temperatures.", "This is the lowest state found from four collinear starts. The list's distances and energies, per Mo, are from rougher runs with fewer k-points, on the structure relaxed from parallel spins. With the full k-points, and relaxed only where that promised a gain, this state lies 1.5 meV per Mo below parallel spins. Relaxing this order promised next to no gain, so its structure is the one to which the parallel start relaxed. In the list, the state at +3492 is a metal.", "The gap in r²SCAN+U+rVV10 may be too narrow, but a U on Mo or W can also open a gap in a crystal that is really a metal."]}}